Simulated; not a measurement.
{"material": "amorphous Lu₂O₃ on 4H-SiC", "family": "amorphous insulators on GaN and silicon carbide", "design": {"channel": "4H-SiC", "host": "Lu", "guest": null, "share": 0.1, "nitrogen": 0}, "what": "one periodic stack of partly crystallised Lu₂O₃ and 4H-SiC(0001), with two interfaces", "formula": "Lu38C120H24O69Si120", "method": "Quenched from the melt with the learned potential PET-MAD, and partly relaxed in r²SCAN with the channel's inner planes held. The barriers use this stack's line-up, HSE06 edges for the channel, and dielectric-dependent PBE0 edges for the vibrating glass. The channel is two mirrored halves, whose backs are capped with hydrogen and face each other across a gap.", "check_against_measurements": {"summary": "Barriers for holes were compared with 18 photoemission values from three groups, mostly of simple oxides on GaN. A change of insulator within one group's values was 0.63 eV off, against 1.03 eV for predicting no change, but among the metal oxides alone it was hardly better than predicting no change. Barriers for electrons failed the same check (1.6 eV off, no better than no change), and oxynitrides, the interface's own dipole and the other properties are unchecked.", "properties": {"barrier for holes": {"bar": "missed, with an error in a change of 0.63 eV, where 0.5 was allowed and predicting no change gives 1.03", "least_change_taken_as_resolved": "0.65 eV"}}, "failed": {"barrier for electrons": "an error in a change of 1.63 eV, against a bar of 0.50 and 1.60 for predicting no change"}}, "known_limit": "Against 12 measured cases on GaN and SiC, ten of this method's conduction edges were within about 0.8 eV, as often high as low. MgO's was about 3 eV too low, and that of an oxide of Al and Ti 1.5 eV too high. So a change in the barrier for electrons between insulators was no better than predicting none.", "caveats": ["By our own rule, a cell is partly crystallised if its cations' strongest Bragg peak is over half a perfect crystal's. Glassy ones have 0.15 to 0.4 of it, and some lie between.", "The hybrid's gaps of these glasses can miss those of real films by about 2 eV either way. Silica's is 9.9 eV against a measured 8.9 (Afanas'ev and Stesmans, 2000), and MgO's barriers on GaN are 2.3 eV for holes and 0.1 for electrons, against a measured 1.2 and 2.8 (Supardan and colleagues, 2019)."], "caution": "Some of these results are doubtful; see the notes after them.", "quench_ps": 13.8, "partly_crystallised": true, "strongest_bragg_peak_of_the_cations": 0.63, "barriers_ev": {"electrons": -0.006, "holes": 2.364}, "r2scan_gap_at_one_k_point_ev": 2.231, "largest_force_left_ev_angstrom": 0.124, "structure_from_learned_potential": {"lattice_angstrom": [[9.228, 5.328, 0.0], [-9.228, 5.328, 0.0], [0.0, 0.0, 44.336]], "sites_fractional": [["Si", 0.0005, 0.512, 0.6169], ["Si", 0.1641, 0.84, 0.6188], ["Si", 0.0002, 0.0095, 0.6187], ["Si", 0.166, 0.3441, 0.6192], ["Si", 0.3312, 0.6734, 0.6176], ["Si", 0.3303, 0.1726, 0.6204], ["Si", 0.5004, 0.5049, 0.6198], ["Si", 0.667, 0.8339, 0.618], ["Si", 0.499, 0.0011, 0.6187], ["Si", 0.6637, 0.333, 0.6182], ["Si", 0.8323, 0.6699, 0.6167], ["Si", 0.8321, 0.1703, 0.6189], ["C", 0.1674, 0.6758, 0.603], ["C", 0.3332, 0.006, 0.6054], ["C", 0.167, 0.1752, 0.605], ["C", 0.3342, 0.5057, 0.6049], ["C", 0.5006, 0.8369, 0.604], ["C", 0.4975, 0.3364, 0.6052], ["C", 0.6646, 0.6676, 0.6036], ["C", 0.8327, 0.0042, 0.6043], ["C", 0.6651, 0.1675, 0.6043], ["C", 0.8292, 0.5013, 0.6033], ["C", 0.999, 0.8401, 0.6041], ["C", 0.9985, 0.3393, 0.6046], ["Si", 0.1669, 0.6686, 0.561], ["Si", 0.3334, 0.0012, 0.562], ["Si", 0.167, 0.1683, 0.5619], ["Si", 0.3336, 0.5007, 0.5618], ["Si", 0.5001, 0.8341, 0.5614], ["Si", 0.4992, 0.3338, 0.562], ["Si", 0.6658, 0.6663, 0.5612], ["Si", 0.8333, 0.0007, 0.5616], ["Si", 0.6664, 0.1665, 0.5615], ["Si", 0.8322, 0.4997, 0.5611], ["Si", 1.0, 0.8347, 0.5615], ["Si", 0.9997, 0.334, 0.5617], ["C", 0.1667, 0.5, 0.5472], ["C", 0.3333, 0.8333, 0.5472], ["C", 0.1667, 1.0, 0.5472], ["C", 0.3333, 0.3333, 0.5472], ["C", 0.5, 0.6667, 0.5472], ["C", 0.5, 0.1667, 0.5472], ["C", 0.6667, 0.5, 0.5472], ["C", 0.8333, 0.8333, 0.5472], ["C", 0.6667, 1.0, 0.5472], ["C", 0.8333, 0.3333, 0.5472], ["C", 0.0, 0.6667, 0.5472], ["C", 0.0, 0.1667, 0.5472], ["Si", 0.1667, 0.5, 0.5045], ["Si", 0.3333, 0.8333, 0.5045], ["Si", 0.1667, 1.0, 0.5045], ["Si", 0.3333, 0.3333, 0.5045], ["Si", 0.5, 0.6667, 0.5045], ["Si", 0.5, 0.1667, 0.5045], ["Si", 0.6667, 0.5, 0.5045], ["Si", 0.8333, 0.8333, 0.5045], ["Si", 0.6667, 1.0, 0.5045], ["Si", 0.8333, 0.3333, 0.5045], ["Si", 0.0, 0.6667, 0.5045], ["Si", 0.0, 0.1667, 0.5045], ["C", 0.1667, 0.6667, 0.4903], ["C", 0.3333, 0.0, 0.4903], ["C", 0.1667, 0.1667, 0.4903], ["C", 0.3333, 0.5, 0.4903], ["C", 0.5, 0.8333, 0.4903], ["C", 0.5, 0.3333, 0.4903], ["C", 0.6667, 0.6667, 0.4903], ["C", 0.8333, 0.0, 0.4903], ["C", 0.6667, 0.1667, 0.4903], ["C", 0.8333, 0.5, 0.4903], ["C", 0.0, 0.8333, 0.4903], ["C", 0.0, 0.3333, 0.4903], ["Si", 0.1667, 0.6667, 0.4477], ["Si", 0.3333, 0.0, 0.4477], ["Si", 0.1667, 0.1667, 0.4477], ["Si", 0.3333, 0.5, 0.4477], ["Si", 0.5, 0.8333, 0.4477], ["Si", 0.5, 0.3333, 0.4477], ["Si", 0.6667, 0.6667, 0.4477], ["Si", 0.8333, 0.0, 0.4477], ["Si", 0.6667, 0.1667, 0.4477], ["Si", 0.8333, 0.5, 0.4477], ["Si", 0.0, 0.8333, 0.4477], ["Si", 0.0, 0.3333, 0.4477], ["C", 1.0, 0.5, 0.4337], ["C", 0.1667, 0.8333, 0.4337], ["C", 0.0, 0.0, 0.4337], ["C", 0.1667, 0.3333, 0.4337], ["C", 0.3333, 0.6667, 0.4337], ["C", 0.3333, 0.1667, 0.4337], ["C", 0.5, 0.5, 0.4337], ["C", 0.6667, 0.8333, 0.4337], ["C", 0.5, 1.0, 0.4337], ["C", 0.6667, 0.3333, 0.4337], ["C", 0.8333, 0.6667, 0.4337], ["C", 0.8333, 0.1667, 0.4337], ["Si", 1.0, 0.5, 0.3909], ["Si", 0.1667, 0.8333, 0.3909], ["Si", 0.0, 0.0, 0.3909], ["Si", 0.1667, 0.3333, 0.3909], ["Si", 0.3333, 0.6667, 0.3909], ["Si", 0.3333, 0.1667, 0.3909], ["Si", 0.5, 0.5, 0.3909], ["Si", 0.6667, 0.8333, 0.3909], ["Si", 0.5, 1.0, 0.3909], ["Si", 0.6667, 0.3333, 0.3909], ["Si", 0.8333, 0.6667, 0.3909], ["Si", 0.8333, 0.1667, 0.3909], ["C", 0.1667, 0.6667, 0.3767], ["C", 0.3333, 0.0, 0.3767], ["C", 0.1667, 0.1667, 0.3767], ["C", 0.3333, 0.5, 0.3767], ["C", 0.5, 0.8333, 0.3767], ["C", 0.5, 0.3333, 0.3767], ["C", 0.6667, 0.6667, 0.3767], ["C", 0.8333, 0.0, 0.3767], ["C", 0.6667, 0.1667, 0.3767], ["C", 0.8333, 0.5, 0.3767], ["C", 0.0, 0.8333, 0.3767], ["C", 0.0, 0.3333, 0.3767], ["H", 0.1667, 0.6667, 0.3526], ["H", 0.3333, 0.0, 0.3526], ["H", 0.1667, 0.1667, 0.3526], ["H", 0.3333, 0.5, 0.3526], ["H", 0.5, 0.8333, 0.3526], ["H", 0.5, 0.3333, 0.3526], ["H", 0.6667, 0.6667, 0.3526], ["H", 0.8333, 0.0, 0.3526], ["H", 0.6667, 0.1667, 0.3526], ["H", 0.8333, 0.5, 0.3526], ["H", 0.0, 0.8333, 0.3526], ["H", 0.0, 0.3333, 0.3526], ["Si", 0.0017, 0.5034, 0.9981], ["Si", 0.1664, 0.8337, 0.0004], ["Si", 0.0011, 0.0023, 0.9989], ["Si", 0.1652, 0.3331, 0.9999], ["Si", 0.3316, 0.6656, 0.0019], ["Si", 0.3294, 0.1676, 0.0025], ["Si", 0.4968, 0.498, 0.9999], ["Si", 0.6627, 0.8312, 0.9984], ["Si", 0.5008, 0.9984, 0.0012], ["Si", 0.6597, 0.3274, 0.9989], ["Si", 0.8305, 0.6644, 0.9986], ["Si", 0.832, 0.1686, 0.9985], ["C", 0.1647, 0.6672, 0.0145], ["C", 0.3329, 0.9998, 0.0144], ["C", 0.1628, 0.167, 0.0151], ["C", 0.3315, 0.4981, 0.0146], ["C", 0.4997, 0.8321, 0.0149], ["C", 0.4986, 0.3336, 0.0148], ["C", 0.6652, 0.6662, 0.0131], ["C", 0.8314, 0.9999, 0.0123], ["C", 0.6666, 0.1664, 0.0142], ["C", 0.8308, 0.4973, 0.0122], ["C", 0.9979, 0.8327, 0.0132], ["C", 0.9985, 0.3349, 0.0131], ["Si", 0.1657, 0.6665, 0.0569], ["Si", 0.3332, 0.9996, 0.057], ["Si", 0.1655, 0.1667, 0.0572], ["Si", 0.333, 0.4992, 0.057], ["Si", 0.5005, 0.8332, 0.0571], ["Si", 0.5003, 0.3338, 0.057], ["Si", 0.6666, 0.6668, 0.0563], ["Si", 0.8329, 1.0, 0.0559], ["Si", 0.6672, 0.167, 0.0567], ["Si", 0.8329, 0.4994, 0.0559], ["Si", 0.9993, 0.8331, 0.0563], ["Si", 0.9995, 0.3337, 0.0562], ["C", 0.1667, 0.5, 0.0709], ["C", 0.3333, 0.8333, 0.0709], ["C", 0.1667, 1.0, 0.0709], ["C", 0.3333, 0.3333, 0.0709], ["C", 0.5, 0.6667, 0.0709], ["C", 0.5, 0.1667, 0.0709], ["C", 0.6667, 0.5, 0.0709], ["C", 0.8333, 0.8333, 0.0709], ["C", 0.6667, 1.0, 0.0709], ["C", 0.8333, 0.3333, 0.0709], ["C", 0.0, 0.6667, 0.0709], ["C", 0.0, 0.1667, 0.0709], ["Si", 0.1667, 0.5, 0.1136], ["Si", 0.3333, 0.8333, 0.1136], ["Si", 0.1667, 1.0, 0.1136], ["Si", 0.3333, 0.3333, 0.1136], ["Si", 0.5, 0.6667, 0.1136], ["Si", 0.5, 0.1667, 0.1136], ["Si", 0.6667, 0.5, 0.1136], ["Si", 0.8333, 0.8333, 0.1136], ["Si", 0.6667, 1.0, 0.1136], ["Si", 0.8333, 0.3333, 0.1136], ["Si", 0.0, 0.6667, 0.1136], ["Si", 0.0, 0.1667, 0.1136], ["C", 0.1667, 0.6667, 0.1278], ["C", 0.3333, 0.0, 0.1278], ["C", 0.1667, 0.1667, 0.1278], ["C", 0.3333, 0.5, 0.1278], ["C", 0.5, 0.8333, 0.1278], ["C", 0.5, 0.3333, 0.1278], ["C", 0.6667, 0.6667, 0.1278], ["C", 0.8333, 0.0, 0.1278], ["C", 0.6667, 0.1667, 0.1278], ["C", 0.8333, 0.5, 0.1278], ["C", 0.0, 0.8333, 0.1278], ["C", 0.0, 0.3333, 0.1278], ["Si", 0.1667, 0.6667, 0.1704], ["Si", 0.3333, 0.0, 0.1704], ["Si", 0.1667, 0.1667, 0.1704], ["Si", 0.3333, 0.5, 0.1704], ["Si", 0.5, 0.8333, 0.1704], ["Si", 0.5, 0.3333, 0.1704], ["Si", 0.6667, 0.6667, 0.1704], ["Si", 0.8333, 0.0, 0.1704], ["Si", 0.6667, 0.1667, 0.1704], ["Si", 0.8333, 0.5, 0.1704], ["Si", 0.0, 0.8333, 0.1704], ["Si", 0.0, 0.3333, 0.1704], ["C", 1.0, 0.5, 0.1844], ["C", 0.1667, 0.8333, 0.1844], ["C", 0.0, 0.0, 0.1844], ["C", 0.1667, 0.3333, 0.1844], ["C", 0.3333, 0.6667, 0.1844], ["C", 0.3333, 0.1667, 0.1844], ["C", 0.5, 0.5, 0.1844], ["C", 0.6667, 0.8333, 0.1844], ["C", 0.5, 1.0, 0.1844], ["C", 0.6667, 0.3333, 0.1844], ["C", 0.8333, 0.6667, 0.1844], ["C", 0.8333, 0.1667, 0.1844], ["Si", 1.0, 0.5, 0.2272], ["Si", 0.1667, 0.8333, 0.2272], ["Si", 0.0, 0.0, 0.2272], ["Si", 0.1667, 0.3333, 0.2272], ["Si", 0.3333, 0.6667, 0.2272], ["Si", 0.3333, 0.1667, 0.2272], ["Si", 0.5, 0.5, 0.2272], ["Si", 0.6667, 0.8333, 0.2272], ["Si", 0.5, 1.0, 0.2272], ["Si", 0.6667, 0.3333, 0.2272], ["Si", 0.8333, 0.6667, 0.2272], ["Si", 0.8333, 0.1667, 0.2272], ["C", 0.1667, 0.6667, 0.2414], ["C", 0.3333, 0.0, 0.2414], ["C", 0.1667, 0.1667, 0.2414], ["C", 0.3333, 0.5, 0.2414], ["C", 0.5, 0.8333, 0.2414], ["C", 0.5, 0.3333, 0.2414], ["C", 0.6667, 0.6667, 0.2414], ["C", 0.8333, 0.0, 0.2414], ["C", 0.6667, 0.1667, 0.2414], ["C", 0.8333, 0.5, 0.2414], ["C", 0.0, 0.8333, 0.2414], ["C", 0.0, 0.3333, 0.2414], ["H", 0.1667, 0.6667, 0.2655], ["H", 0.3333, 0.0, 0.2655], ["H", 0.1667, 0.1667, 0.2655], ["H", 0.3333, 0.5, 0.2655], ["H", 0.5, 0.8333, 0.2655], ["H", 0.5, 0.3333, 0.2655], ["H", 0.6667, 0.6667, 0.2655], ["H", 0.8333, 0.0, 0.2655], ["H", 0.6667, 0.1667, 0.2655], ["H", 0.8333, 0.5, 0.2655], ["H", 0.0, 0.8333, 0.2655], ["H", 0.0, 0.3333, 0.2655], ["O", 0.4334, 0.8162, 0.915], ["Lu", 0.4674, 0.6419, 0.9321], ["O", 0.7082, 0.7359, 0.8147], ["Lu", 0.9501, 0.1311, 0.8659], ["O", 0.0558, 0.0317, 0.7193], ["O", 0.4947, 0.4991, 0.9628], ["O", 0.1571, 0.8488, 0.6559], ["Lu", 0.4751, 0.1454, 0.6872], ["O", 0.0173, 0.2646, 0.7165], ["O", 0.4671, 0.4409, 0.808], ["Lu", 0.688, 0.4993, 0.6831], ["O", 0.1748, 0.5584, 0.7074], ["O", 0.5483, 0.3303, 0.7164], ["O", 0.3302, 0.6632, 0.9656], ["O", 0.705, 0.4876, 0.7651], ["O", 0.3502, 0.1287, 0.8452], ["O", 0.4479, 0.2938, 0.91], ["Lu", 0.4562, 0.6519, 0.8056], ["O", 0.5054, 0.509, 0.6576], ["Lu", 0.164, 0.9232, 0.8669], ["Lu", 0.3784, 0.5732, 0.6883], ["Lu", 0.2735, 0.2338, 0.815], ["O", 0.0091, 0.0254, 0.6559], ["O", 0.7348, 0.3717, 0.8342], ["O", 0.6536, 0.3209, 0.6553], ["Lu", 0.7053, 0.7711, 0.8663], ["O", 0.171, 0.9172, 0.8027], ["Lu", 0.7733, 0.2019, 0.8114], ["Lu", 0.2249, 0.481, 0.8616], ["O", 0.9423, 0.6642, 0.8294], ["Lu", 0.9373, 0.1106, 0.751], ["Lu", 0.2174, 0.209, 0.9291], ["O", 0.8294, 0.1707, 0.6563], ["O", 0.7765, 0.6887, 0.7118], ["O", 0.8603, 0.0652, 0.8197], ["Lu", 0.4906, 0.8987, 0.8698], ["Lu", 0.1303, 0.4536, 0.7492], ["O", 0.4885, 0.6125, 0.759], ["O", 0.2756, 0.8162, 0.8513], ["O", 0.6474, 0.8268, 0.9611], ["O", 0.0901, 0.1127, 0.7828], ["O", 0.6716, 0.8283, 0.6544], ["Lu", 0.507, 0.9337, 0.7456], ["O", 0.2263, 0.5351, 0.8137], ["O", 0.6442, 0.6491, 0.9057], ["O", 0.6354, 0.3099, 0.9623], ["Lu", 0.1641, 0.2085, 0.6886], ["O", 0.0057, 0.5365, 0.6527], ["O", 0.207, 0.0091, 0.9117], ["Lu", 0.4148, 0.0343, 0.8071], ["Lu", 0.6675, 0.9756, 0.6838], ["O", 0.992, 0.3752, 0.8699], ["Lu", 0.1714, 0.9816, 0.7526], ["O", 0.5092, 0.0002, 0.9644], ["O", 0.3202, 0.1689, 0.9662], ["O", 0.3505, 0.9817, 0.7223], ["Lu", 0.0114, 0.3428, 0.9325], ["Lu", 0.5664, 0.2492, 0.8702], ["Lu", 0.9715, 0.8443, 0.6835], ["O", 0.7207, 0.958, 0.8849], ["Lu", 0.7121, 0.2926, 0.7437], ["O", 0.3241, 0.1769, 0.6582], ["Lu", 0.0027, 0.8372, 0.9355], ["O", 0.9588, 0.9227, 0.8605], ["O", 0.1777, 0.2708, 0.8535], ["O", 0.0154, 0.0071, 0.962], ["O", 0.7251, 0.9446, 0.7385], ["Lu", 0.1606, 0.7053, 0.808], ["Lu", 0.2096, 0.6968, 0.931], ["O", 0.3931, 0.8274, 0.7885], ["O", 0.3689, 0.1768, 0.7749], ["O", 0.5817, 0.081, 0.8396], ["O", 0.4661, 0.7947, 0.7065], ["Lu", 0.7089, 0.7491, 0.7498], ["O", 0.8305, 0.6621, 0.9611], ["O", 0.0754, 0.6037, 0.7665], ["O", 0.9043, 0.2891, 0.7684], ["O", 0.7432, 0.4257, 0.8952], ["O", 0.4771, 0.6937, 0.855], ["O", 0.8309, 0.1746, 0.9609], ["O", 0.6071, 0.1222, 0.7777], ["Lu", 0.6675, 0.9997, 0.9317], ["O", 0.3073, 0.3846, 0.7205], ["O", 0.9207, 0.8129, 0.7666], ["O", 0.5668, 0.0973, 0.9013], ["Lu", 0.9248, 0.6316, 0.7421], ["O", 0.0489, 0.7135, 0.8997], ["Lu", 0.4587, 0.3894, 0.7534], ["Lu", 0.7134, 0.5335, 0.8108], ["Lu", 0.9643, 0.3755, 0.6825], ["O", 0.1672, 0.8317, 0.9627], ["O", 0.0196, 0.5145, 0.9608], ["Lu", 0.4337, 0.1087, 0.9357], ["O", 0.164, 0.3604, 0.6568], ["O", 0.1625, 0.329, 0.9627], ["O", 0.5011, 0.9971, 0.6564], ["O", 0.3248, 0.6784, 0.6541], ["O", 0.2313, 0.5152, 0.9111], ["O", 0.8341, 0.6697, 0.6535], ["O", 0.8503, 0.4524, 0.711], ["Lu", 0.9184, 0.5268, 0.868], ["Lu", 0.9465, 0.908, 0.8104], ["O", 0.0171, 0.1711, 0.9111], ["Lu", 0.651, 0.4763, 0.9314], ["Lu", 0.2508, 0.7778, 0.6905], ["O", 0.0834, 0.7906, 0.7159], ["O", 0.641, 0.1233, 0.7128]]}, "structure_after_r2scan": {"lattice_angstrom": [[9.228, 5.328, 0.0], [-9.228, 5.328, 0.0], [0.0, 0.0, 44.336]], "sites_fractional": [["Si", 0.0018, 0.5087, 0.6169], ["Si", 0.1668, 0.8365, 0.6185], ["Si", 0.0014, 0.0062, 0.6188], ["Si", 0.168, 0.3407, 0.6189], ["Si", 0.3332, 0.6696, 0.6174], ["Si", 0.333, 0.1692, 0.6202], ["Si", 0.5034, 0.5018, 0.6195], ["Si", 0.6679, 0.8302, 0.6177], ["Si", 0.5015, 0.9978, 0.6186], ["Si", 0.6656, 0.3297, 0.6177], ["Si", 0.8345, 0.6678, 0.6164], ["Si", 0.8344, 0.1681, 0.6186], ["C", 0.169, 0.6723, 0.6031], ["C", 0.3355, 0.0032, 0.6054], ["C", 0.1687, 0.172, 0.6052], ["C", 0.3362, 0.5027, 0.6048], ["C", 0.5017, 0.8338, 0.6038], ["C", 0.4995, 0.3336, 0.605], ["C", 0.6668, 0.6652, 0.6034], ["C", 0.8341, 0.0016, 0.6044], ["C", 0.667, 0.1649, 0.6041], ["C", 0.8309, 0.499, 0.6032], ["C", 0.0014, 0.838, 0.6042], ["C", 0.0005, 0.3369, 0.6046], ["Si", 0.1672, 0.668, 0.5611], ["Si", 0.3339, 0.0007, 0.562], ["Si", 0.1673, 0.1678, 0.5619], ["Si", 0.3341, 0.5002, 0.5618], ["Si", 0.5003, 0.8335, 0.5614], ["Si", 0.4995, 0.3333, 0.5619], ["Si", 0.6661, 0.6658, 0.5612], ["Si", 0.8335, 0.0003, 0.5616], ["Si", 0.6666, 0.166, 0.5615], ["Si", 0.8324, 0.4993, 0.5611], ["Si", 0.0004, 0.8344, 0.5615], ["Si", 1.0, 0.3336, 0.5616], ["C", 0.1667, 0.5, 0.5472], ["C", 0.3333, 0.8333, 0.5472], ["C", 0.1667, 1.0, 0.5472], ["C", 0.3333, 0.3333, 0.5472], ["C", 0.5, 0.6667, 0.5472], ["C", 0.5, 0.1667, 0.5472], ["C", 0.6667, 0.5, 0.5472], ["C", 0.8333, 0.8333, 0.5472], ["C", 0.6667, 1.0, 0.5472], ["C", 0.8333, 0.3333, 0.5472], ["C", 0.0, 0.6667, 0.5472], ["C", 0.0, 0.1667, 0.5472], ["Si", 0.1667, 0.5, 0.5045], ["Si", 0.3333, 0.8333, 0.5045], ["Si", 0.1667, 1.0, 0.5045], ["Si", 0.3333, 0.3333, 0.5045], ["Si", 0.5, 0.6667, 0.5045], ["Si", 0.5, 0.1667, 0.5045], ["Si", 0.6667, 0.5, 0.5045], ["Si", 0.8333, 0.8333, 0.5045], ["Si", 0.6667, 1.0, 0.5045], ["Si", 0.8333, 0.3333, 0.5045], ["Si", 0.0, 0.6667, 0.5045], ["Si", 0.0, 0.1667, 0.5045], ["C", 0.1667, 0.6667, 0.4903], ["C", 0.3333, 0.0, 0.4903], ["C", 0.1667, 0.1667, 0.4903], ["C", 0.3333, 0.5, 0.4903], ["C", 0.5, 0.8333, 0.4903], ["C", 0.5, 0.3333, 0.4903], ["C", 0.6667, 0.6667, 0.4903], ["C", 0.8333, 0.0, 0.4903], ["C", 0.6667, 0.1667, 0.4903], ["C", 0.8333, 0.5, 0.4903], ["C", 0.0, 0.8333, 0.4903], ["C", 0.0, 0.3333, 0.4903], ["Si", 0.1667, 0.6667, 0.4477], ["Si", 0.3333, 0.0, 0.4477], ["Si", 0.1667, 0.1667, 0.4477], ["Si", 0.3333, 0.5, 0.4477], ["Si", 0.5, 0.8333, 0.4477], ["Si", 0.5, 0.3333, 0.4477], ["Si", 0.6667, 0.6667, 0.4477], ["Si", 0.8333, 0.0, 0.4477], ["Si", 0.6667, 0.1667, 0.4477], ["Si", 0.8333, 0.5, 0.4477], ["Si", 0.0, 0.8333, 0.4477], ["Si", 0.0, 0.3333, 0.4477], ["C", 1.0, 0.5, 0.4337], ["C", 0.1667, 0.8333, 0.4337], ["C", 0.0, 0.0, 0.4337], ["C", 0.1667, 0.3333, 0.4337], ["C", 0.3333, 0.6667, 0.4337], ["C", 0.3333, 0.1667, 0.4337], ["C", 0.5, 0.5, 0.4337], ["C", 0.6667, 0.8333, 0.4337], ["C", 0.5, 1.0, 0.4337], ["C", 0.6667, 0.3333, 0.4337], ["C", 0.8333, 0.6667, 0.4337], ["C", 0.8333, 0.1667, 0.4337], ["Si", 1.0, 0.5, 0.3909], ["Si", 0.1667, 0.8333, 0.3909], ["Si", 0.0, 0.0, 0.3909], ["Si", 0.1667, 0.3333, 0.3909], ["Si", 0.3333, 0.6667, 0.3909], ["Si", 0.3333, 0.1667, 0.3909], ["Si", 0.5, 0.5, 0.3909], ["Si", 0.6667, 0.8333, 0.3909], ["Si", 0.5, 1.0, 0.3909], ["Si", 0.6667, 0.3333, 0.3909], ["Si", 0.8333, 0.6667, 0.3909], ["Si", 0.8333, 0.1667, 0.3909], ["C", 0.1667, 0.6667, 0.3767], ["C", 0.3333, 0.0, 0.3767], ["C", 0.1667, 0.1667, 0.3767], ["C", 0.3333, 0.5, 0.3767], ["C", 0.5, 0.8333, 0.3767], ["C", 0.5, 0.3333, 0.3767], ["C", 0.6667, 0.6667, 0.3767], ["C", 0.8333, 0.0, 0.3767], ["C", 0.6667, 0.1667, 0.3767], ["C", 0.8333, 0.5, 0.3767], ["C", 0.0, 0.8333, 0.3767], ["C", 0.0, 0.3333, 0.3767], ["H", 0.1667, 0.6667, 0.3526], ["H", 0.3333, 0.0, 0.3526], ["H", 0.1667, 0.1667, 0.3526], ["H", 0.3333, 0.5, 0.3526], ["H", 0.5, 0.8333, 0.3526], ["H", 0.5, 0.3333, 0.3526], ["H", 0.6667, 0.6667, 0.3526], ["H", 0.8333, 0.0, 0.3526], ["H", 0.6667, 0.1667, 0.3526], ["H", 0.8333, 0.5, 0.3526], ["H", 0.0, 0.8333, 0.3526], ["H", 0.0, 0.3333, 0.3526], ["Si", 0.0026, 0.5025, 0.9991], ["Si", 0.1681, 0.8313, 0.9996], ["Si", 0.0, 0.999, 0.9994], ["Si", 0.163, 0.3329, 0.9993], ["Si", 0.3338, 0.6611, 0.0006], ["Si", 0.3293, 0.1681, 0.0019], ["Si", 0.4998, 0.4946, 0.9999], ["Si", 0.6658, 0.8316, 0.9996], ["Si", 0.4998, 0.9962, 0.0002], ["Si", 0.6594, 0.3238, 0.0002], ["Si", 0.831, 0.6612, 0.9994], ["Si", 0.83, 0.1657, 0.9995], ["C", 0.1685, 0.6663, 0.0141], ["C", 0.3328, 0.9993, 0.0135], ["C", 0.1618, 0.1657, 0.0146], ["C", 0.3328, 0.4952, 0.014], ["C", 0.4995, 0.8301, 0.0141], ["C", 0.4987, 0.331, 0.0152], ["C", 0.6663, 0.6651, 0.0134], ["C", 0.8328, 0.9989, 0.0129], ["C", 0.6647, 0.1622, 0.0147], ["C", 0.8309, 0.495, 0.013], ["C", 0.9993, 0.8307, 0.013], ["C", 0.9973, 0.3331, 0.0134], ["Si", 0.167, 0.6666, 0.0567], ["Si", 0.3333, 0.9996, 0.0566], ["Si", 0.1654, 0.1667, 0.0569], ["Si", 0.3331, 0.4986, 0.0566], ["Si", 0.5, 0.8328, 0.0567], ["Si", 0.4999, 0.3333, 0.0572], ["Si", 0.6665, 0.6665, 0.0564], ["Si", 0.8333, 0.9999, 0.0563], ["Si", 0.6664, 0.1659, 0.0569], ["Si", 0.8328, 0.4987, 0.0562], ["Si", 0.9999, 0.8329, 0.0563], ["Si", 0.9993, 0.3333, 0.0563], ["C", 0.1667, 0.5, 0.0709], ["C", 0.3333, 0.8333, 0.0709], ["C", 0.1667, 1.0, 0.0709], ["C", 0.3333, 0.3333, 0.0709], ["C", 0.5, 0.6667, 0.0709], ["C", 0.5, 0.1667, 0.0709], ["C", 0.6667, 0.5, 0.0709], ["C", 0.8333, 0.8333, 0.0709], ["C", 0.6667, 1.0, 0.0709], ["C", 0.8333, 0.3333, 0.0709], ["C", 0.0, 0.6667, 0.0709], ["C", 0.0, 0.1667, 0.0709], ["Si", 0.1667, 0.5, 0.1136], ["Si", 0.3333, 0.8333, 0.1136], ["Si", 0.1667, 1.0, 0.1136], ["Si", 0.3333, 0.3333, 0.1136], ["Si", 0.5, 0.6667, 0.1136], ["Si", 0.5, 0.1667, 0.1136], ["Si", 0.6667, 0.5, 0.1136], ["Si", 0.8333, 0.8333, 0.1136], ["Si", 0.6667, 1.0, 0.1136], ["Si", 0.8333, 0.3333, 0.1136], ["Si", 0.0, 0.6667, 0.1136], ["Si", 0.0, 0.1667, 0.1136], ["C", 0.1667, 0.6667, 0.1278], ["C", 0.3333, 0.0, 0.1278], ["C", 0.1667, 0.1667, 0.1278], ["C", 0.3333, 0.5, 0.1278], ["C", 0.5, 0.8333, 0.1278], ["C", 0.5, 0.3333, 0.1278], ["C", 0.6667, 0.6667, 0.1278], ["C", 0.8333, 0.0, 0.1278], ["C", 0.6667, 0.1667, 0.1278], ["C", 0.8333, 0.5, 0.1278], ["C", 0.0, 0.8333, 0.1278], ["C", 0.0, 0.3333, 0.1278], ["Si", 0.1667, 0.6667, 0.1704], ["Si", 0.3333, 0.0, 0.1704], ["Si", 0.1667, 0.1667, 0.1704], ["Si", 0.3333, 0.5, 0.1704], ["Si", 0.5, 0.8333, 0.1704], ["Si", 0.5, 0.3333, 0.1704], ["Si", 0.6667, 0.6667, 0.1704], ["Si", 0.8333, 0.0, 0.1704], ["Si", 0.6667, 0.1667, 0.1704], ["Si", 0.8333, 0.5, 0.1704], ["Si", 0.0, 0.8333, 0.1704], ["Si", 0.0, 0.3333, 0.1704], ["C", 1.0, 0.5, 0.1844], ["C", 0.1667, 0.8333, 0.1844], ["C", 0.0, 0.0, 0.1844], ["C", 0.1667, 0.3333, 0.1844], ["C", 0.3333, 0.6667, 0.1844], ["C", 0.3333, 0.1667, 0.1844], ["C", 0.5, 0.5, 0.1844], ["C", 0.6667, 0.8333, 0.1844], ["C", 0.5, 1.0, 0.1844], ["C", 0.6667, 0.3333, 0.1844], ["C", 0.8333, 0.6667, 0.1844], ["C", 0.8333, 0.1667, 0.1844], ["Si", 1.0, 0.5, 0.2272], ["Si", 0.1667, 0.8333, 0.2272], ["Si", 0.0, 0.0, 0.2272], ["Si", 0.1667, 0.3333, 0.2272], ["Si", 0.3333, 0.6667, 0.2272], ["Si", 0.3333, 0.1667, 0.2272], ["Si", 0.5, 0.5, 0.2272], ["Si", 0.6667, 0.8333, 0.2272], ["Si", 0.5, 1.0, 0.2272], ["Si", 0.6667, 0.3333, 0.2272], ["Si", 0.8333, 0.6667, 0.2272], ["Si", 0.8333, 0.1667, 0.2272], ["C", 0.1667, 0.6667, 0.2414], ["C", 0.3333, 0.0, 0.2414], ["C", 0.1667, 0.1667, 0.2414], ["C", 0.3333, 0.5, 0.2414], ["C", 0.5, 0.8333, 0.2414], ["C", 0.5, 0.3333, 0.2414], ["C", 0.6667, 0.6667, 0.2414], ["C", 0.8333, 0.0, 0.2414], ["C", 0.6667, 0.1667, 0.2414], ["C", 0.8333, 0.5, 0.2414], ["C", 0.0, 0.8333, 0.2414], ["C", 0.0, 0.3333, 0.2414], ["H", 0.1667, 0.6667, 0.2655], ["H", 0.3333, 0.0, 0.2655], ["H", 0.1667, 0.1667, 0.2655], ["H", 0.3333, 0.5, 0.2655], ["H", 0.5, 0.8333, 0.2655], ["H", 0.5, 0.3333, 0.2655], ["H", 0.6667, 0.6667, 0.2655], ["H", 0.8333, 0.0, 0.2655], ["H", 0.6667, 0.1667, 0.2655], ["H", 0.8333, 0.5, 0.2655], ["H", 0.0, 0.8333, 0.2655], ["H", 0.0, 0.3333, 0.2655], ["O", 0.4341, 0.7782, 0.9128], ["Lu", 0.5157, 0.6553, 0.935], ["O", 0.7227, 0.7266, 0.8152], ["Lu", 0.9536, 0.1174, 0.864], ["O", 0.0689, 0.0282, 0.7189], ["O", 0.5111, 0.4937, 0.9628], ["O", 0.1627, 0.8428, 0.6557], ["Lu", 0.4857, 0.1427, 0.6867], ["O", 0.0281, 0.2596, 0.7166], ["O", 0.4779, 0.4333, 0.8072], ["Lu", 0.6967, 0.4944, 0.6824], ["O", 0.1867, 0.5541, 0.7072], ["O", 0.5608, 0.327, 0.7162], ["O", 0.3384, 0.6499, 0.9639], ["O", 0.7202, 0.4768, 0.7658], ["O", 0.3627, 0.1169, 0.845], ["O", 0.4936, 0.3, 0.9076], ["Lu", 0.472, 0.6449, 0.8049], ["O", 0.5111, 0.5029, 0.6574], ["Lu", 0.1683, 0.91, 0.8681], ["Lu", 0.39, 0.5709, 0.6881], ["Lu", 0.2893, 0.2259, 0.8152], ["O", 0.0103, 0.0198, 0.6562], ["O", 0.7328, 0.3776, 0.8411], ["O", 0.6561, 0.3151, 0.6549], ["Lu", 0.7192, 0.7608, 0.8661], ["O", 0.1851, 0.9066, 0.8002], ["Lu", 0.8021, 0.2046, 0.8129], ["Lu", 0.2137, 0.4608, 0.8568], ["O", 0.9601, 0.6509, 0.8297], ["Lu", 0.9508, 0.1052, 0.7512], ["Lu", 0.1625, 0.1772, 0.9336], ["O", 0.8351, 0.1685, 0.6561], ["O", 0.7881, 0.6832, 0.7112], ["O", 0.866, 0.0487, 0.8176], ["Lu", 0.4941, 0.8768, 0.8688], ["Lu", 0.1464, 0.4479, 0.7493], ["O", 0.5045, 0.6069, 0.7583], ["O", 0.2818, 0.8037, 0.8509], ["O", 0.6618, 0.8329, 0.9616], ["O", 0.1055, 0.1081, 0.7831], ["O", 0.67, 0.8207, 0.6541], ["Lu", 0.5211, 0.9298, 0.7452], ["O", 0.2411, 0.5241, 0.8104], ["O", 0.6844, 0.6469, 0.9065], ["O", 0.6352, 0.3014, 0.9637], ["Lu", 0.1742, 0.2051, 0.6881], ["O", 0.0056, 0.5298, 0.6528], ["O", 0.2035, 0.0136, 0.9119], ["Lu", 0.4324, 0.0258, 0.8063], ["Lu", 0.6808, 0.9748, 0.6831], ["O", 0.9743, 0.3375, 0.8491], ["Lu", 0.1866, 0.9768, 0.7517], ["O", 0.5033, 0.9936, 0.9631], ["O", 0.3177, 0.1761, 0.9656], ["O", 0.3636, 0.9762, 0.7224], ["Lu", 0.9644, 0.3425, 0.9316], ["Lu", 0.5686, 0.2251, 0.8701], ["Lu", 0.9824, 0.8394, 0.6828], ["O", 0.7251, 0.9417, 0.8853], ["Lu", 0.7273, 0.2864, 0.744], ["O", 0.3296, 0.1709, 0.6582], ["Lu", 0.9976, 0.8205, 0.9351], ["O", 0.97, 0.9161, 0.8592], ["O", 0.1862, 0.2559, 0.8546], ["O", 0.0092, 0.0001, 0.9617], ["O", 0.7399, 0.9428, 0.7369], ["Lu", 0.17, 0.6969, 0.8073], ["Lu", 0.214, 0.6852, 0.9302], ["O", 0.4118, 0.821, 0.7885], ["O", 0.3838, 0.1705, 0.7749], ["O", 0.5993, 0.0714, 0.8397], ["O", 0.4779, 0.7906, 0.7063], ["Lu", 0.7222, 0.7464, 0.7484], ["O", 0.8324, 0.6552, 0.9622], ["O", 0.0893, 0.5981, 0.7656], ["O", 0.9203, 0.2849, 0.7687], ["O", 0.8051, 0.3858, 0.9058], ["O", 0.488, 0.6758, 0.8543], ["O", 0.8206, 0.1654, 0.9621], ["O", 0.6244, 0.119, 0.7779], ["Lu", 0.6686, 0.0003, 0.9312], ["O", 0.3187, 0.3799, 0.7205], ["O", 0.9307, 0.8065, 0.7659], ["O", 0.5439, 0.0614, 0.9015], ["Lu", 0.9377, 0.6251, 0.7416], ["O", 0.0503, 0.7182, 0.8993], ["Lu", 0.4722, 0.3826, 0.7534], ["Lu", 0.7265, 0.5269, 0.8113], ["Lu", 0.9774, 0.3724, 0.6822], ["O", 0.1684, 0.827, 0.9618], ["O", 0.0212, 0.5174, 0.962], ["Lu", 0.4275, 0.112, 0.9355], ["O", 0.1676, 0.3548, 0.6566], ["O", 0.1494, 0.3305, 0.9622], ["O", 0.5059, 0.9916, 0.6564], ["O", 0.3288, 0.6712, 0.6541], ["O", 0.1297, 0.5032, 0.8989], ["O", 0.8378, 0.6676, 0.6531], ["O", 0.8609, 0.4473, 0.7106], ["Lu", 0.9381, 0.5075, 0.8692], ["Lu", 0.9606, 0.9012, 0.8094], ["O", 0.9867, 0.1747, 0.9103], ["Lu", 0.6796, 0.4633, 0.9312], ["Lu", 0.2628, 0.7748, 0.6901], ["O", 0.0952, 0.787, 0.7157], ["O", 0.6508, 0.1193, 0.7124]]}, "definitions": "The barrier for holes is the channel's valence edge less the insulator's, and that for electrons is the insulator's conduction edge less the channel's. By our own rule, the glass's valence edge passes over one filled level for every 20 anions, which in oxides usually puts it 0.2 to 0.7 eV under the highest, and with nitrogen can put it further. Its conduction edge passes over up to as many empty levels that are spread over fewer than ten atoms.", "notes_on_the_results": {"caveats": ["Half or more of this design's stacks partly crystallised, so its mean barriers aren't those of a wholly amorphous insulator."]}, "run_times": ["r²SCAN and HSE06 on the channel's crystal (8 atoms): 8 s on 16 vCPUs (Intel Xeon).", "melt, quench and vibrations of the glass with PET-MAD, 6 runs (100 atoms): 776 to 1,995 s each on 4 vCPUs (AMD EPYC, Intel Xeon).", "r²SCAN relaxation of the glass in the DFT code, 6 runs (100 atoms): 135 to 831 s each on 16 vCPUs (AMD EPYC).", "levels of the glass in the DFT code, once with HSE06 and twice with dielectric-dependent PBE0, 6 runs (100 atoms): 531 to 915 s each on 16 vCPUs (AMD EPYC, Intel Xeon).", "melt and quench of the insulator on the channel with PET-MAD, 10 runs (275 atoms): 764 to 1,769 s each on 16 vCPUs (AMD EPYC, Intel Xeon).", "r²SCAN relaxation of the stack in the DFT code, 10 runs (371 atoms): 278 to 1,493 s each on 16 vCPUs (AMD EPYC, Intel Xeon)."]}